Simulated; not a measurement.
{"formula": "AgGa4", "space_group": "Imma", "property": "optical response and colour of a metal", "method": {"name": "r²SCAN", "program": "dft", "known_error": "In our tests on 21 metals, its reflectance near 633 nm missed the measured one by 4 percentage points in the median, but by 19 to 28 in copper, TiN and AuAl₂, and in an earlier test by 38 in VN."}, "notes": ["The spectrum is that of independent particles, without local fields or spin–orbit coupling. The free electrons' damping isn't calculated, but taken as 0.1 eV. The transitions between bands are smeared by 0.1 eV, and their lifetimes, which would smooth peaks and dips, are left out.", "A reflectance is a flat surface's at normal incidence, and the colour is that of its mirror reflection in daylight. They and ε are means over polarisations. The film is free-standing and has that mean ε, and the sunlight is AM1.5G. The sphere is far smaller than the wavelength, and a value for a range is a mean over photon energy.", "r²SCAN puts the filled d bands of Ag too high, so any transitions from them begin too low, in a true metal by some tenths of an eV.", "The lowest plasmon is taken as the first energy at which ε₁ rises through zero with an ε₂ under 2, or under 5 if that zero is sharp. The strongest peak of energy loss can lie far higher. Over 8 eV ε₁ often grazes zero, so the plasmon can be many eV wide, and another zero could have counted. Its energy hasn't been tested against measurement."], "values": {"unscreened_plasma_energy_of_free_electrons_eV": 8.2, "least_unscreened_plasma_energy_over_polarisations_eV": 7.49, "polarisation_of_plasmon_and_onset": "along a", "lowest_plasmon_eV": 12.76, "interband_onset_eV": null, "reflectance_percent": {"450 nm": 82, "550 nm": 83, "633 nm": 84, "650 nm": 85}, "permittivity_at_633_nm": {"ε1": -36, "ε2": 25}, "interband_ε2": {"0.5 eV": 172, "0.75 eV": 106, "1 eV": 72, "1.25 eV": 57, "1.5 eV": 45, "2 eV": 24, "3 eV": 9.8, "5 eV": 2.6}, "plasmonic_quality_−ε1/ε2_at_633_nm": 1.5, "colour_CIELAB": {"L*": 93, "a*": 0, "b*": 0, "C*": 0}, "sunlight_absorbed_by_an_opaque_piece_percent": 15, "daylight_through_a_10_nm_film_percent": 11, "width_of_hyperbolic_range_eV": 0.0, "absorption_of_a_small_sphere_in_water_um2_per_um3": {"400 to 700 nm": 5.4, "700 to 1350 nm": 1.3}, "mean_interband_ε2_from_800_to_2500_nm": 83}, "structure": {"cell": {"a": 3.168, "b": 5.499, "c": 20.279}, "sites": [["Ag", "4e", 0, 0.25, 0.4014], ["Ga", "4a", 0, 0, 0], ["Ga", "4e", 0, 0.25, 0.6011], ["Ga", "8h", 0, 0.001, 0.1957]], "relaxed_in": "r²SCAN", "starting_structure": "a calculated one from the Alexandria database"}, "ground_state": {"method": "r²SCAN", "program": "dft", "energy_above_hull_meV_per_atom": 98, "magnetic_order": "none"}, "notes_on_the_results": {"notes": ["The free electrons' plasma energy is 8.20 eV (9.0 along a, 8.0 along b and 7.5 along c). The plasmon is given for light polarised along a, where the crystal conducts best. With the transitions between bands, the lowest plasmon lies at 12.76 eV, where that polarisation's ε₁ rises through zero and ε₂, with the free electrons' part, is 0.46.", "For light polarised along a, the ε₂ of the transitions between bands is already over 1 at 0.3 eV, the lowest energy that is looked at, so no onset is given. A clear window, in which it stays under 1 just above the plasmon, is looked for only where the plasmon lies under 5 eV.", "At 633 nm, depending on the polarisation, it reflects 85% along a, 84% along b and 83% along c, a contrast of 2 points.", "The absorption of a small sphere of it in water has no strong, clear peak between 0.5 and 5 eV, but rises to 82 μm² per μm³ by 5 eV. The sphere's plasmon needs ε₁ near −3.5 and a small ε₂."]}, "run_times": {"this_property": ["r²SCAN single point with independent-particle optics (10 atoms, 392 k-points, 196-point k-mesh for the optics, 127 bands, k·p interpolation between the k-points): 1.8 min on 4 vCPUs (AMD EPYC)."]}}